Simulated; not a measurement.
{"formula": "Ca2Cu7Ga", "space_group": "P-4m2", "property": "Bader charges", "method": {"name": "r²SCAN, with Bader's analysis of the density", "program": "our DFT code", "known_error": "In our tests on over 100 crystals, our DFT code's and VASP's mean charges of an element differed by 0.01 e in the median, and by about 0.3 e at most, in perchlorates, where our DFT code's match a calculation with all the electrons."}, "notes": ["Sites are numbered by element in the order of the structure's list, and are given only where an element's atoms differ by 0.05 e or more.", "A Bader charge is not an oxidation state: in a salt it's usually smaller, and in an alloy it also counts how the atoms share the space.", "Our own script averages the atoms' charges, and gives any maximum of the density on a bond between two like atoms of a non-metal or metalloid to those atoms.", "Electrons between the atoms, as in an electride, count as an atom's unless the density has a maximum there."], "structure": {"cell": {"a": 3.976, "c": 10.36}, "sites": [["Ca", "2g", 0, 0.5, 0.244], ["Cu", "1a", 0, 0, 0], ["Cu", "1b", 0.5, 0.5, 0], ["Cu", "1c", 0.5, 0.5, 0.5], ["Cu", "2g", 0, 0.5, 0.6378], ["Cu", "2g", 0, 0.5, 0.868], ["Ga", "1d", 0, 0, 0.5]], "relaxed_in": "r²SCAN", "starting_structure": "a calculated one from the Alexandria database"}, "values": {"mean_charges_e": {"Ca": 1.41, "Cu": -0.4, "Ga": -0.03}, "charges_of_unlike_sites_e": {"Cu1": -0.24, "Cu2": -0.24, "Cu3": -0.23, "Cu4": -0.56, "Cu5": -0.48}, "mean_basin_volumes_Å3": {"Ca": 13.5, "Cu": 17.0, "Ga": 17.7}}, "ground_state": {"method": "r²SCAN", "program": "our DFT code", "energy_above_hull_meV_per_atom": 112, "magnetic_order": "none"}, "run_times": {"this_property": ["Our DFT code, r²SCAN single point with Bader charges (10 atoms, 576 k-points): 1.8 min on 4 vCPUs (Intel Xeon)."]}}